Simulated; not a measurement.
{"formula": "CaAgSn2Te4", "space_group": "P2/m", "property": "Bader charges", "method": {"name": "r²SCAN+rVV10, with Bader's analysis of the density", "program": "our DFT code", "known_error": "In our tests on over 100 crystals, our DFT code's and VASP's mean charges of an element differed by 0.01 e in the median, and by about 0.3 e at most, in perchlorates, where our DFT code's match a calculation with all the electrons."}, "notes": ["Sites are numbered by element in the order of the structure's list, and are given only where an element's atoms differ by 0.05 e or more.", "A Bader charge is not an oxidation state: in a salt it's usually smaller, and in an alloy it also counts how the atoms share the space.", "Our own script averages the atoms' charges, and gives any maximum of the density on a bond between two like atoms of a non-metal or metalloid to those atoms.", "Electrons between the atoms, as in an electride, count as an atom's unless the density has a maximum there.", "The values leave out spin–orbit coupling."], "structure": {"cell": {"a": 7.542, "b": 4.354, "c": 7.708, "beta": 109.47}, "sites": [["Ag", "1a", 0, 0, 0], ["Ca", "1e", 0.5, 0.5, 0], ["Sn", "1f", 0, 0.5, 0.5], ["Sn", "1g", 0.5, 0, 0.5], ["Te", "2m", 0.2477, 0, 0.7518], ["Te", "2n", 0.2416, 0.5, 0.2438]], "relaxed_in": "r²SCAN+rVV10", "starting_structure": "a calculated one from the Alexandria database"}, "values": {"mean_charges_e": {"Ag": 0.24, "Ca": 1.43, "Sn": 0.76, "Te": -0.8}, "charges_of_unlike_sites_e": {"Sn1": 0.81, "Sn2": 0.71, "Te1": -0.89, "Te2": -0.71}, "mean_basin_volumes_Å3": {"Ag": 21.9, "Ca": 14.4, "Sn": 24.2, "Te": 38.5}}, "ground_state": {"method": "r²SCAN+rVV10", "program": "our DFT code", "energy_above_hull_meV_per_atom": 66, "magnetic_order": "none"}, "run_times": {"this_property": ["Our DFT code, r²SCAN+rVV10 single point with Bader charges (8 atoms, 384 k-points): 17 s on 16 vCPUs (AMD EPYC)."]}}